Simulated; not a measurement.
{"formula": "ZnBeTe2", "space_group": "Pmn2_1", "property": "infrared spectrum", "method": {"name": "r²SCAN+rVV10, from the harmonic vibrations at Γ and the Born charges, with the response to a field in r²SCAN", "program": "dft", "known_error": "In our tests of r²SCAN on 200 measured infrared and Raman lines of 41 crystals, half of the frequencies were within 1.6% and nine in ten within 7%, soft ones worst, but no intensity was compared with a measurement."}, "notes": ["By symmetry, the optical modes are 4A2, seen in Raman spectra alone; and 7A1 + 3B1 + 7B2, seen in both Raman and infrared spectra.", "Only a few kinds of bond are examined in naming a mode's motion, so it may also stretch others.", "The lines are at their harmonic, transverse frequencies. Stability away from Γ wasn't calculated. Intensities are areas, averaged over directions and for a mole of the formula as it's written. A relative one has the largest as 100, and is null where symmetry forbids the line. Brackets give the direction of the field that is absorbed. Only the main shares of the kinetic energy are given.", "The values leave out spin–orbit coupling.", "The remaining notes are on the crystal's structure and ground state.", "The gap in r²SCAN+rVV10 is typically 20 to 30% too narrow, by our tests.", "With spin–orbit coupling a gap in r²SCAN+rVV10 is usually too narrow, so it needn't be nearer the real one than the gap without."], "caution": "Some of these results are doubtful; see the notes after them.", "structure": {"cell": {"a": 4.121, "b": 7.19, "c": 6.796}, "sites": [["Zn", "2a", 0, 0.0901, 0], ["Be", "2a", 0, 0.4222, 0.4972], ["Te", "2a", 0, 0.1013, 0.3837], ["Te", "2a", 0, 0.4316, 0.8623]], "relaxed_in": "r²SCAN+rVV10", "starting_structure": "a calculated one from the Alexandria database"}, "values": {"infrared_active_lines": 17, "strongest_line_cm-1": 412, "its_intensity_km_per_mol": 268, "total_intensity_km_per_mol": 1025, "highest_polar_longitudinal_frequency_cm-1": 465, "lines": [{"frequency_cm-1": 45, "symmetry": "A2", "relative_intensity": null, "raman_active": true, "kinetic_energy": "Te 63%, Zn 36%"}, {"frequency_cm-1": 53, "symmetry": "A1 (∥ c)", "relative_intensity": 0, "raman_active": true, "kinetic_energy": "Te 73%, Zn 25%"}, {"frequency_cm-1": 54, "symmetry": "B1 (∥ a)", "relative_intensity": 0, "raman_active": true, "kinetic_energy": "Te 80%, Zn 17%"}, {"frequency_cm-1": 82, "symmetry": "A1 (∥ c)", "relative_intensity": 1, "raman_active": true, "kinetic_energy": "Te 79%, Zn 18%"}, {"frequency_cm-1": 83, "symmetry": "A2", "relative_intensity": null, "raman_active": true, "kinetic_energy": "Te 90%"}, {"frequency_cm-1": 95, "symmetry": "B2 (∥ b)", "relative_intensity": 0, "raman_active": true, "kinetic_energy": "Te 61%, Zn 37%"}, {"frequency_cm-1": 134, "symmetry": "A1 (∥ c)", "relative_intensity": 0, "raman_active": true, "kinetic_energy": "Te 93%"}, {"frequency_cm-1": 142, "symmetry": "B2 (∥ b)", "relative_intensity": 0, "raman_active": true, "kinetic_energy": "Te 95%"}, {"frequency_cm-1": 152, "symmetry": "B2 (∥ b)", "relative_intensity": 0, "raman_active": true, "kinetic_energy": "Te 98%"}, {"frequency_cm-1": 186, "symmetry": "A1 (∥ c)", "relative_intensity": 4, "raman_active": true, "kinetic_energy": "Zn 69%, Te 31%", "motion": "stretches Zn–Te"}, {"frequency_cm-1": 188, "symmetry": "A2", "relative_intensity": null, "raman_active": true, "kinetic_energy": "Zn 58%, Te 42%", "motion": "stretches Zn–Te"}, {"frequency_cm-1": 189, "symmetry": "B2 (∥ b)", "relative_intensity": 25, "raman_active": true, "kinetic_energy": "Zn 71%, Te 29%", "motion": "stretches Zn–Te"}, {"frequency_cm-1": 191, "symmetry": "B1 (∥ a)", "relative_intensity": 22, "raman_active": true, "kinetic_energy": "Zn 63%, Te 37%", "motion": "stretches Zn–Te"}, {"frequency_cm-1": 193, "symmetry": "A1 (∥ c)", "relative_intensity": 21, "raman_active": true, "kinetic_energy": "Zn 62%, Te 38%", "motion": "stretches Zn–Te"}, {"frequency_cm-1": 194, "symmetry": "B2 (∥ b)", "relative_intensity": 0, "raman_active": true, "kinetic_energy": "Zn 65%, Te 35%", "motion": "stretches Zn–Te"}, {"frequency_cm-1": 374, "symmetry": "A2", "relative_intensity": null, "raman_active": true, "kinetic_energy": "Be 95%", "motion": "stretches Be–Te"}, {"frequency_cm-1": 412, "symmetry": "B1 (∥ a)", "relative_intensity": 100, "raman_active": true, "kinetic_energy": "Be 94%", "motion": "stretches Be–Te"}, {"frequency_cm-1": 424, "symmetry": "A1 (∥ c)", "relative_intensity": 97, "raman_active": true, "kinetic_energy": "Be 94%", "motion": "stretches Be–Te"}, {"frequency_cm-1": 438, "symmetry": "B2 (∥ b)", "relative_intensity": 81, "raman_active": true, "kinetic_energy": "Be 96%", "motion": "stretches Be–Te"}, {"frequency_cm-1": 456, "symmetry": "B2 (∥ b)", "relative_intensity": 16, "raman_active": true, "kinetic_energy": "Be 99%", "motion": "stretches Be–Te"}, {"frequency_cm-1": 456, "symmetry": "A1 (∥ c)", "relative_intensity": 13, "raman_active": true, "kinetic_energy": "Be 97%", "motion": "stretches Be–Te"}]}, "ground_state": {"method": "r²SCAN+rVV10", "program": "dft", "energy_above_hull_meV_per_atom": 24, "magnetic_order": "none"}, "notes_on_the_results": {"notes": ["The second strongest line, at 424 cm⁻¹, is 97% as strong as the strongest, so a small error could make them change places.", "The Born charges, as means over directions and each element's atoms, are 1.87 for Zn, 1.50 for Be and −1.69 for Te."]}, "run_times": {"this_property": ["r²SCAN+rVV10 finite-difference Γ-point phonons with their ground state (8 atoms, 72 k-points): 53 s on 16 vCPUs (AMD EPYC).", "r²SCAN DFPT permittivity and Born charges with their ground state (8 atoms, 72 k-points, further k-points of its own for the field's response): 33 s on 16 vCPUs (AMD EPYC).", "Together these used 23 vCPU-minutes."]}}